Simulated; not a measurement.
{"formula": "TaCo2", "space_group": "Fd-3m", "property": "Bader charges", "method": {"name": "r²SCAN, with Bader's analysis of the density", "program": "our DFT code", "known_error": "In our tests on over 100 crystals, our DFT code's and VASP's mean charges of an element differed by 0.01 e in the median, and by about 0.3 e at most, in perchlorates, where our DFT code's match a calculation with all the electrons."}, "notes": ["A Bader charge is not an oxidation state: in a salt it's usually smaller, and in an alloy it also counts how the atoms share the space.", "Our own script averages the atoms' charges, and gives any maximum of the density on a bond between two like atoms of a non-metal or metalloid to those atoms.", "Electrons between the atoms, as in an electride, count as an atom's unless the density has a maximum there.", "The values leave out spin–orbit coupling.", "The remaining notes are on the crystal's structure and ground state.", "A real form can lie above another if it is made at high pressure or temperature. DFT can also misrank two forms, as r²SCAN puts rutile above anatase, and hcp Co above bcc.", "r²SCAN puts the magnetic metals Cr, Fe and Co too low in energy beside many of their compounds, so one that has been made can seem unstable, most of all where that element is among its competing phases.", "r²SCAN can give a metal moments that are too large, or that the real one lacks, and can choose the wrong order."], "caution": "The crystal's structure or ground state is in some doubt; see the notes after the results.", "values": {"mean_charges_e": {"Ta": 0.91, "Co": -0.45}, "mean_basin_volumes_Å3": {"Ta": 14.6, "Co": 12.0}}, "structure": {"origin_choice": 2, "cell": {"a": 6.754}, "sites": [["Ta", "8a", 0.125, 0.125, 0.125], ["Co", "16d", 0.5, 0.5, 0.5]], "relaxed_in": "r²SCAN", "starting_structure": "a measured one from the Crystallography Open Database"}, "ground_state": {"method": "r²SCAN", "program": "our DFT code", "energy_above_hull_meV_per_atom": 34, "magnetic_order": "ferromagnetic"}, "notes_on_the_results": {"notes": ["The remaining notes are on the crystal's structure and ground state.", "Another structure of this formula, one built by analogy in space group I4/mmm, lies 12 meV per atom below the crystal."]}, "run_times": {"this_property": ["Our DFT code, r²SCAN single point with Bader charges (6 atoms, 11×11×11 k-mesh, spin-polarised): 23 s on 4 vCPUs (AMD EPYC)."]}}